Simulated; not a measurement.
{"formula": "Ba(IO3)2·H2O", "space_group": "C2/c", "property": "the elastic constants, and the bulk, shear and Young's moduli, in HSE06+D3", "method": {"name": "small strains in HSE06, starting from the crystal as relaxed in HSE06+D3", "program": "dft", "run_in": "HSE06+D3", "in_general": "The crystal is relaxed in HSE06, with D3 dispersion if its ground state is in HSE06+D3 or has layers, chains or molecules, and strained slightly along each independent direction, in its magnetic order. Each cell's atoms are relaxed on a coarse k-mesh, and r²SCAN's change of stress on a fine one corrects for that, except in magnetic, correlated or nearly gapless insulators. The moduli are Hill's means at 0 K. The DFT code relaxes the crystal and each strained cell's atoms, and gives the stresses. Our own scripts combine them and fit the constants."}, "structure": {"cell": {"a": 13.078, "b": 7.945, "c": 8.863, "beta": 130.9}, "sites": [["Ba", "4e", 0, 0.1373, 0.25], ["H", "8f", 0.0336, 0.2665, 0.8646], ["I", "8f", 0.1842, 0.4636, 0.6948], ["O", "4e", 0, 0.8026, 0.25], ["O", "8f", 0.0846, 0.3453, 0.0898], ["O", "8f", 0.1494, 0.0503, 0.6366], ["O", "8f", 0.1828, 0.408, 0.497]], "relaxed_in": "HSE06+D3", "starting_structure": "a measured one from the Crystallography Open Database"}, "values": {"bulk_modulus_in_HSE06+D3_in_GPa": null, "shear_modulus_in_HSE06+D3_in_GPa": null, "Young's_modulus_in_HSE06+D3_in_GPa": null}, "notes_on_the_results": {"notes": ["There are no elastic constants in HSE06+D3. The strained cells are first relaxed in r²SCAN+rVV10, from HSE06+D3's structure. There a strain of about 1% moves atoms by up to 0.35 Å, too far for the stresses to be taken as linear in it. So in that functional, and at that lattice, the crystal is very soft along that motion, or unstable. Atoms of the site O1 move furthest, one of them roughly along [101], under the strain ε₂ = +1%, ε₄ = −1.5% (x along a and y in the plane of a and b)."]}, "run_times": {"this_calculation": ["r²SCAN+rVV10 relaxation in a fixed cell for the elastic constants, 9 runs (24 atoms, 60 k-points): from 14 s (7 steps) to 49 s (9 steps) on 16 vCPUs, summing to 4.6 min."]}}